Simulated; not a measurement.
{"formula": "GeSe2", "space_group": "I-42d", "property": "a dopant's or impurity's charge states, levels and formation energy", "of": {"defect": "interstitial Au"}, "series": ["Guests between the atoms in GeSe2 (I-42d)", "Au between the atoms in different crystals"], "results": {"r²SCAN+rVV10": {"method": {"name": "r²SCAN+rVV10 supercell at one k-point, searched from several starting structures in PBEsol, corrected for its size, and set against HSE06's band edges, with the energies of the states that are stable or nearly so from a larger supercell of 96 atoms", "program": "VASP 6.6.1 for the supercells and the alignment of the band edges, and our DFT code for the host's permittivities, gap in HSE06 and competing phases, with our own scripts for the search, the relaxations and the size correction", "known_error": "As it's run here, against 10 measured levels of interstitials (all in Si or Ge), this method was 0.08 eV off on average, or 7% of the gap (18% at worst), where guessing mid-gap is 27% off. Any that it didn't find in the gap (2) count as at its edge. That passed our mark. As it's run here, against 33 measured levels of 4d and 5d metals on a site (21 in Si or Ge), this method was 0.18 eV off on average, or 14% of the gap (35% at worst), and mostly too high, where guessing mid-gap is 26% off. Any that it didn't find in the gap (5) count as at its edge. That passed our mark. The tests of the method as it's run here weren't blind: the calculation, and our rules for which values count, were refined after results on those cases had been seen, though nothing was fitted to them. Formation energies were checked only for 8 interstitial 3d metals in Si, and were 0.43 eV (16%) from measured ones on average, and mostly too low.", "formation_energies": "They are VASP's, all raised by 0.02 eV, which is our DFT code's difference from it on single points at a charge of +1, each with its own elements. That is because VASP's PAW files here are lighter."}, "values": {"host_band_gap_in_HSE06_eV": 2.38, "stable_charges": [1, 0], "further_charges_may_be_stable": true, "transition_levels": [{"charges": "+1/0", "above_valence_band_eV": null, "below_conduction_band_eV": null}], "formation_energy_with_fermi_level_at_valence_band_top_eV": {"+1": -0.38, "0": null}, "formation_energy_with_fermi_level_in_mid_gap_eV": 0.81, "growth_for_these_energies": {"favours_the_defect": "most", "chemical_potentials_from_elements_at_0_K_eV": {"Au": 0.0}, "in_equilibrium_with": ["elemental Au"]}, "unpaired_electrons": {"+1": 0, "0": 1}}, "bader_charges": {"method": "Bader's partition of r²SCAN+rVV10's density in our DFT code, on VASP's structures and spins, in units of e. They are usually much smaller than formal charges.", "by_the_cell's_charge": {"+1": {"guest": 0.04, "nearest_neighbours": [{"element": "Se", "count": 4, "mean_charge": -0.42, "in_the_perfect_crystal": -0.5}]}}}, "second_code": {"method": "Our DFT code repeated the stable states in r²SCAN+rVV10 as single points on VASP's structures and spins, with its own PAW files and its own energies of the elements. It then searched each for a lower electronic state, with the spin free and the atoms held. The structures, the band edges, any change in a larger supercell and any hydrogen-like estimate are taken from the first calculation, so those aren't checked. For a localised carrier only the closed shell at its structure was repeated, since its energy is taken from that.", "formation_energy_from_the_elements_in_mid_gap": {"VASP_eV": 0.79, "dft_eV": 0.81, "difference_as_percent": 2.9}, "search_by_charge": {"+1": "It found no state more than 0.05 eV lower."}}}, "HSE06": {"method": {"name": "HSE06 supercell at one k-point, with the atoms relaxed from where r²SCAN+rVV10 left them after a search in PBEsol, and corrected for its size, with r²SCAN+rVV10's changes of energy in a larger supercell of 96 atoms", "program": "Our DFT code, after the semilocal runs in VASP 6.6.1, with our own scripts for the search, the relaxations and the size correction", "known_error": "As it's run here, against 9 measured levels of interstitials (all in Si or Ge), this method was 0.13 eV off on average, or 12% of the gap (28% at worst), where guessing mid-gap is 26% off. Any that it didn't find in the gap (2) count as at its edge. That missed our pass mark, since it lacked over a fifth of the levels. It gave no value for 1 more. As it's run here, against 33 measured levels of 4d and 5d metals on a site (21 in Si or Ge), this method was 0.12 eV off on average, or 10% of the gap (32% at worst), and mostly too high, where guessing mid-gap is 26% off. Any that it didn't find in the gap (6) count as at its edge. That passed our mark. The tests of the method as it's run here weren't blind: the calculation, and our rules for which values count, were refined after results on those cases had been seen, though nothing was fitted to them."}, "values": {"host_band_gap_eV": 2.45, "stable_charges": [1, 0], "further_charges_may_be_stable": true, "transition_levels": [{"charges": "+1/0", "above_valence_band_eV": 2.08, "below_conduction_band_eV": 0.37}], "capture_of_a_carrier": {"charge_before": 0, "captures": "hole", "zero_phonon_line_eV": 2.08, "relaxation_energy_eV": 0.8, "mean_phonon_energy_meV": 18, "huang_rhys_factor": 44.8, "classical_barrier_to_nonradiative_capture_eV": 0.51, "emission_peak_if_radiative_eV": 1.28, "emission_width_at_300_K_eV": 0.49}}}, "DD-RSH-CAM": {"method": {"name": "DD-RSH-CAM supercell at one k-point, with the atoms relaxed from where r²SCAN+rVV10 left them after a search in PBEsol, and corrected for its size, with r²SCAN+rVV10's changes of energy in a larger supercell of 96 atoms", "program": "Our DFT code, after the semilocal runs in VASP 6.6.1, with our own scripts for the search, the relaxations and the size correction", "known_error": "As it's run here, against 9 measured levels of interstitials (all in Si or Ge), this method was 0.23 eV off on average, or 20% of the gap (54% at worst), and mostly too high, where guessing mid-gap is 26% off. Any that it didn't find in the gap (2) count as at its edge. That missed our pass mark, since it lacked over a fifth of the levels. It gave no value for 1 more. As it's run here, against 31 measured levels of 4d and 5d metals on a site (21 in Si or Ge), this method was 0.17 eV off on average, or 13% of the gap (32% at worst), and mostly too high, where guessing mid-gap is 25% off. Any that it didn't find in the gap (6) count as at its edge. That passed our mark. It gave no value for 2 more. The tests of the method as it's run here weren't blind: the calculation, and our rules for which values count, were refined after results on those cases had been seen, though nothing was fitted to them."}, "values": {"host_band_gap_eV": 2.85, "stable_charges": [1, 0], "further_charges_may_be_stable": true, "transition_levels": [{"charges": "+1/0", "above_valence_band_eV": 2.34, "below_conduction_band_eV": 0.51}], "capture_of_a_carrier": {"charge_before": 0, "captures": "hole", "zero_phonon_line_eV": 2.34, "relaxation_energy_eV": 0.84, "mean_phonon_energy_meV": 18, "huang_rhys_factor": 46.8, "classical_barrier_to_nonradiative_capture_eV": 0.66, "emission_peak_if_radiative_eV": 1.49, "emission_width_at_300_K_eV": 0.5}}}}, "formation_energy_from_the_elements_in_mid_gap": {"about": "The guest comes from its element at 0 K, and any atom that it replaces returns to its own, so no compound limits their chemical potentials. The Fermi level is in the middle of HSE06's gap, and each method has its own lowest charge there. The elements have r²SCAN's structures and magnetic orders in each method, but for weak moments and moves worth under 0.05 eV, and any change that r²SCAN found in a larger supercell is added in each. Unless it's noted otherwise, the r²SCAN and rev-vdW-DF2 values are VASP's, shifted by our DFT code's difference from it on single points in r²SCAN. The HSE06 value comes from the same code and supercells as its levels, with no dispersion forces. The rev-vdW-DF2 value comes from single points in VASP on r²SCAN's structures and spins, at each charge within 0.5 eV of the lowest in r²SCAN. HSE06's and rev-vdW-DF2's formation energies haven't been checked against measurements.", "r²SCAN+rVV10": {"program": "VASP, shifted towards our DFT code", "charge": 1, "energy_eV": 0.81}, "HSE06": {"program": "our DFT code", "charge": 1, "energy_eV": 0.68, "by_charge_with_fermi_level_at_valence_band_top_eV": {"+1": -0.54, "0": 1.54}}, "rev-vdW-DF2": {"program": "VASP, shifted towards our DFT code", "charge": 1, "energy_eV": 0.63}, "agreement": {"on_the_sign": "they agree", "spread_eV": 0.18, "spread_as_percent_of_the_mean_size": 25}}, "explaining_quantities": {"about": "These are for the first supercell, and the charges that came out stable, except those whose energy is only an estimate. Each functional relaxes from the last one's structure, and stops once it's predicted to gain under 8 meV more (16 in r²SCAN, after its first step), so distances may be a few hundredths of an Å off its own minimum, or still the last one's. One k-point can split bonds that should be equal, by as much as 6% for a soft centre in a narrow gap, and so a splitting of that size doesn't show a real distortion. A guest's move off its site may be false too. Orbitals are Kohn–Sham ones at the supercell's one k-point, which misses the band edges, and count from that functional's own valence-band top with no correction for the cell's charge, so they aren't transition levels. The nearest atoms needn't all be bonded.", "host_band_edges_on_r²SCAN+rVV10's_structure_with_the_mean_potentials_aligned": {"r²SCAN+rVV10": {"valence_band_top_eV": 0.0, "conduction_band_bottom_eV": 1.8}, "HSE06": {"valence_band_top_eV": -0.28, "conduction_band_bottom_eV": 2.09}}, "host_static_permittivity_in_r²SCAN_principal_values": [9.4, 9.4, 10.5], "r²SCAN+rVV10": {"moments_and_shares": "within VASP's atomic spheres", "by_charge": {"+1": {"nearest_atoms_Å": {"Se": [2.58, 2.59, 2.59, 2.6]}, "largest_move_of_a_host_atom_Å": 0.29, "the_cell's_moment_μB": 0, "highest_filled_orbital": {"eV": -0.04, "percent_on_the_guest": 27}, "lowest_empty_orbital": {"eV": 2.02, "percent_on_the_guest": 1}}, "0": {"is_settled": false, "nearest_atoms_Å": {"Se": [2.54, 2.57, 2.62, 2.67]}, "percent_of_the_trapped_carrier_on_the_guest": 2}}}, "HSE06": {"moments_and_shares": "Hirshfeld's and Voronoi's, in our DFT code", "by_charge": {"+1": {"nearest_atoms_Å": {"Se": [2.58, 2.59, 2.59, 2.6]}, "largest_move_of_a_host_atom_Å": 0.28, "the_cell's_moment_μB": 0, "highest_filled_orbital": {"eV": -0.1, "percent_on_the_guest": 14}, "lowest_empty_orbital": {"eV": 2.67, "percent_on_the_guest": 1}}, "0": {"nearest_atoms_Å": {"Se": [2.55, 2.57, 2.63, 2.68]}, "largest_move_of_a_host_atom_Å": 0.55, "the_cell's_moment_μB": 1, "moment_on_the_guest_μB": 0.01, "highest_filled_orbital": {"eV": 1.41, "percent_on_the_guest": 1}, "lowest_empty_orbital": {"eV": 2.29, "percent_on_the_guest": 1}}}}, "DD-RSH-CAM": {"moments_and_shares": "Hirshfeld's and Voronoi's, in our DFT code", "by_charge": {"+1": {"nearest_atoms_Å": {"Se": [2.6, 2.61, 2.61, 2.62]}, "largest_move_of_a_host_atom_Å": 0.29, "the_cell's_moment_μB": 0, "highest_filled_orbital": {"eV": -0.15, "percent_on_the_guest": 8}, "lowest_empty_orbital": {"eV": 3.1, "percent_on_the_guest": 1}}, "0": {"nearest_atoms_Å": {"Se": [2.56, 2.59, 2.65, 2.69]}, "largest_move_of_a_host_atom_Å": 0.56, "the_cell's_moment_μB": 1, "moment_on_the_guest_μB": 0.01, "highest_filled_orbital": {"eV": 1.48, "percent_on_the_guest": 1}, "lowest_empty_orbital": {"eV": 2.69, "percent_on_the_guest": 1}}}}}, "structure": {"host": {"relaxed_in": "r²SCAN+rVV10", "relaxed_by": "our DFT code", "cell": {"a": 5.793, "c": 9.642}, "sites": [["Ge", "4a", 0, 0, 0], ["Se", "8d", 0.2477, 0.25, 0.125]], "starting_structure": "a calculated one from the Materials Project"}, "defect_in_r²SCAN+rVV10": {"supercell_vectors_Å": [[-11.586, 0.0, 0.0], [0.0, -11.586, 0.0], [-5.793, -5.793, 9.642]], "the_16_nearest_atoms_from_the_guest_by_charge_Å": {"+1": [["Se", -1.6, 1.44, -1.42], ["Se", 1.44, 1.58, 1.45], ["Se", 1.61, -1.46, -1.41], ["Se", -1.43, -1.61, 1.46], ["Ge", 0.02, 2.86, -2.49], ["Ge", 0.0, -2.88, -2.49], ["Ge", -2.86, 0.01, 2.51], ["Ge", 2.88, -0.02, 2.52], ["Ge", 2.88, 2.89, 0.02], ["Ge", -2.87, -2.91, 0.03], ["Ge", -2.89, 2.89, 0.02], ["Ge", 2.92, -2.9, 0.03], ["Se", -1.45, -1.42, -3.66], ["Se", 1.47, 1.43, -3.68], ["Se", -1.42, 1.45, 3.71], ["Se", 1.43, -1.46, 3.71]], "0, not settled": [["Se", -1.79, 1.13, -1.41], ["Se", 1.52, 1.52, 1.42], ["Se", 1.64, -1.55, -1.34], ["Se", -1.41, -1.7, 1.5], ["Ge", 0.09, 2.74, -2.23], ["Ge", -2.86, -0.1, 2.58], ["Ge", 0.05, -2.98, -2.44], ["Ge", 2.95, -0.09, 2.51], ["Ge", -2.9, 2.66, 0.02], ["Ge", -2.83, -2.99, 0.05], ["Se", 1.54, 1.33, -3.62], ["Ge", 2.98, 2.91, 0.03], ["Se", -1.37, 1.34, 3.72], ["Se", -1.35, -1.53, -3.66], ["Ge", 2.96, -3.0, 0.07], ["Se", 1.49, -1.54, 3.66]]}}}, "notes": {"on all the methods": ["Charges from +3 to +1 were calculated, and 0 only with a trapped electron, in a supercell of 48 atoms whose images lie 11.6 Å apart. There, at one mean-value k-point, away from Γ, VASP relaxed 31 defect structures with PBEsol, and then, with r²SCAN+rVV10, the best at each charge that the defect held. A relaxation stops, often at its first step in the second functional, once it is predicted to gain under 4 meV more in the first or 8 meV in the second (16 after its first step), and that gain is counted. One that runs out of steps may have up to 50 meV left. The size correction (after Kumagai and Oba) uses a static permittivity of 9.4 to 10.5 by axis. Of the structures in PBEsol, 16 began from random places, at a charge of +1. An earlier best structure at each such charge was also relaxed further in PBEsol, towards a tolerance of 0.2 meV. Where PBEsol left other forms near the best there, the lowest few were relaxed in r²SCAN+rVV10 too. Last, two in PBEsol began from the best structure of a nearby charge. That stage found no clearly lower state that is counted.", "Only its likeliest places and some random ones were calculated, so a lower one may have been missed.", "A guest that takes a host atom's site, and leaves that atom between the others, can count as this defect too, but the search often misses such forms. The values aren't compared with those of the two as separate defects, which may cost less.", "Only the nearest neighbours are listed, so longer bonds may be left out.", "Every value leaves out spin–orbit coupling, which in r²SCAN+rVV10 narrows the host's gap by 0.06 eV (4%). It is strong in the 5d shell of Au, so any level or spin that involves that shell is less sure.", "The host was relaxed with its symmetry kept. On a coarser k-mesh that both codes took, VASP's gap with the supercell's PAW files differs from our DFT code's in HSE06 by +0.000 eV (+0.0%), and in DD-RSH-CAM by −0.019 eV (−0.7%).", "DD-RSH-CAM's share of exact exchange comes from the electronic permittivity in r²SCAN, and wasn't made self-consistent. Fitted to the screening in the random-phase approximation on r²SCAN's bands, its inverse range is 1.19 Å⁻¹.", "The search can still miss a lower structure. In 91 settled defects of a random sample, twelve further random starting structures at each charge that they held lowered the least energy at some Fermi level by over 0.1 eV in 11, in r²SCAN's first supercell. The median of those falls was 0.4 eV (17% of the gap), and the largest 1.9 eV. Counting unstable charges too, 27 of 424 states fell by over 0.1 eV. This record's search had one more round than was tested there, and how often that still misses a structure wasn't measured.", "To scale any error here, 0.1 eV is 4.2% of this crystal's gap in HSE06. The tests and other runs of ours that the methods' notes cite mostly used earlier builds of the programs."], "on r²SCAN+rVV10": ["Aligned by the mean electrostatic potential, HSE06's valence-band top lies 0.28 eV below r²SCAN+rVV10's, and its conduction-band bottom 0.29 eV above r²SCAN+rVV10's, whose gap is 1.80 eV with the supercell's settings. Unless it is said below, a deep level stays put while those edges move, so its depth changes by that edge's shift.", "With r²SCAN+rVV10, VASP also relaxed the states that are stable or nearly so in a larger supercell, of 96 atoms whose images lie 15.1 Å apart, and corrected them likewise. That changed their energies by +0.02 eV at +1 and +0.01 eV at 0 with the electron trapped. The results include those changes, while the structures and the relaxation that follows a capture are the first cell's. Any other charge takes the change of the nearest one that was repeated without a trapped carrier. Counting from the valence-band top, the first cell alone gave (+1/0) at 1.90 eV. Not all of that is settled.", "It isn't known whether the defect can turn negative.", "At a charge of +1, it has 4 Se at 2.59 Å. At a charge of 0 the defect has the localised electron. 25% of its orbital is on one Ge, with 51% in all on four Se nearby. The Ge's 4 bonds to Se, of 2.36 to 2.41 Å, lengthen by between 0.09 and 0.20 Å. At one Se, the angle between its two bonds closes from 107° to 99°.", "At a charge of +3 it or the atoms near it can rearrange, but the best such structure that was found misses being stable by 0.70 eV where it comes nearest: it has 5 Se at 2.49 to 3.01 Å, and one Se atom has moved 0.8 Å towards it.", "The following capture's numbers are only for information, and aren't settled, since the energy of one of its two charges isn't. At a charge of 0 the defect can capture a hole from the valence-band top, which frees 1.89 eV. The atoms then move, by 6.4 amu^½ Å in mass-weighted distance, and give 0.69 eV to phonons, so the emission peaks at 1.20 eV. Of that relaxation, 0.06 eV is the correction for the cell's size, mostly for the ions' polarisation beyond it. The motion and its forces are only those within the cell. By the forces that set off that motion, the phonons' mean energy is 17 meV, and so the Huang–Rhys factor is 40. That makes the band 0.26 eV wide at half its height in the cold, and 0.45 eV at 300 K. The two states' parabolas cross 0.53 eV up, which is the classical barrier to capture without light. Any error in HSE06's gap passes into these energies.", "Where Au has a partly filled d or f shell, its levels are less sure, since r²SCAN misplaces such a shell. No run was made at a negative charge, since the search stops where PBEsol shows no level of the defect's own for more electrons, so such a state isn't ruled out.", "At a charge of 0 the electron is loosely trapped. In our tests such ones came out up to 1.1 eV deeper than in HSE06, so that charge's energy and levels aren't settled.", "These numbers aren't settled, and are only for information. With the Fermi level at the valence-band top, the formation energy came out at 0.33 eV at a charge of +3 and 1.51 eV at 0. A localised carrier's energy is from an orbital of the distorted cell without it, and moves with its band edge from r²SCAN to HSE06. Counted from the valence-band top, the runs put the level (+1/0) at 1.89 eV.", "With the Fermi level less than 0.38 eV above the valence-band top its energy is below zero, so it would form until it had pushed the Fermi level back.", "The chemical potentials rest on energies at 0 K in r²SCAN+rVV10, by our DFT code, of the elements, the host and any competing phases, each relaxed within its symmetry and searched for lower magnetic states in small cells. Those phases were picked from lists of known and predicted crystals by earlier calculations and learned potentials' estimates, so one may have been missed. Unmeasured cells that seem to be only the host with a little of the guest weren't counted."], "on HSE06": ["Our DFT code then relaxed the perfect cell and three of the defect's structures in HSE06, on the same lattice but without dispersion forces. The perfect cell's atoms moved by up to 0.02 Å, which gained 0.05 eV, and the defect's structures were given the same moves beforehand. The valence-band top and the gap of 2.44 eV are HSE06's by our DFT code for the crystal's own cell, whose atoms were relaxed likewise, but on a k-mesh and with its symmetry kept. That widened the gap by 0.07 eV.", "At each structure's end our DFT code searched for a lower electronic state, with the net spin free. The atoms were held in that search, so it can miss a state that is lower only once they have moved. For the states that count it found none more than 0.03 eV lower.", "With r²SCAN+rVV10, VASP also relaxed the states that are stable or nearly so in a larger supercell, of 96 atoms whose images lie 15.1 Å apart, and corrected them likewise. That changed their energies by +0.02 eV at +1 and +0.01 eV at 0. HSE06 wasn't run in that cell, and its energies at those charges are given the same changes. Any other charge takes the change of the nearest one that was repeated without a trapped carrier. Where its own electron is spread and not trapped, that state takes the change of the one without it.", "As the Fermi level rises through the gap, the defect's charge goes from +1 to 0. (+1/0) lies 2.08 eV above the valence-band top and 0.37 eV below the conduction-band bottom. No negative state was found to be stable in the gap (but no starting structure put a second electron into the first one's distortion).", "Counting from the valence-band top, the study from r²SCAN+rVV10's energies, in HSE06's gap of 2.38 eV on r²SCAN's structure, has (+1/0) at 1.89 eV. That study's energy at a charge of 0 isn't plain r²SCAN's, whose self-interaction tends to spread a carrier. The trapped electron's energy is taken from its orbital, as calculated in the same structure without that carrier. Not all of that study's levels are settled.", "At a charge of +1, it has 4 Se at 2.59 Å. At a charge of 0, with one unpaired electron and 62% of the atoms' spin on two Se and one Ge, it has 4 Se at 2.55 to 2.68 Å.", "The defect's own relaxation in HSE06 gained 0.04 eV at +3, 0.01 eV at +1 and 0.01 eV at 0. With self-interaction taken out, the study in r²SCAN traps an electron 0.49 eV from the conduction-band bottom, at a charge of 0. Methods can differ by half an eV or more on such a carrier, even on one structure.", "At a charge of 0 the defect can capture a hole from the valence-band top, which frees 2.08 eV. The atoms then move, by 6.6 amu^½ Å in mass-weighted distance, and give 0.80 eV to phonons, so the emission peaks at 1.28 eV. Of that relaxation, 0.07 eV is the correction for the cell's size, mostly for the ions' polarisation beyond it. The motion and its forces are only those within the cell. By the forces that set off that motion, the phonons' mean energy is 18 meV, and so the Huang–Rhys factor is 45. That makes the band 0.28 eV wide at half its height in the cold, and 0.49 eV at 300 K. The two states' parabolas cross 0.51 eV up, which is the classical barrier to capture without light. Any error in HSE06's gap passes into these energies. Stiff modes rule the phonons' mean energy, so the Huang–Rhys factor is a lower bound. This isn't the light of a transition within Au's own d or f shells, which wasn't calculated. This hybrid's light, as it's calculated here, wasn't checked against measurement.", "Where Au has a partly filled d or f shell, its levels are less sure, since its starting structures and spins come from semilocal functionals, and a hybrid too can misplace such a shell. No run was made at a negative charge, since the search stops where PBEsol shows no level of the defect's own for more electrons, so such a state isn't ruled out.", "HSE06 often makes so wide a gap too narrow, by a few tenths of an eV or, in the widest, by over 2 eV, so levels may lie further from one edge or both than is given, and one just inside the true gap may be missed."], "on DD-RSH-CAM": ["Our DFT code then relaxed the perfect cell and three of the defect's structures in DD-RSH-CAM, on the same lattice but without dispersion forces. The perfect cell's atoms moved by up to 0.02 Å, which gained 0.07 eV, and the defect's structures were given the same moves beforehand. The valence-band top and the gap of 2.85 eV are DD-RSH-CAM's by our DFT code for the crystal's own cell, whose atoms were relaxed likewise, but on a k-mesh and with its symmetry kept. That widened the gap by 0.09 eV. DD-RSH-CAM's share of exact exchange falls from 100% at short range to 14% at long range, which is the inverse of the crystal's electronic permittivity, and is half way between at 0.4 Å.", "At each structure's end our DFT code searched for a lower electronic state, with the net spin free. The atoms were held in that search, so it can miss a state that is lower only once they have moved. For the states that count it found none more than 0.03 eV lower.", "With r²SCAN+rVV10, VASP also relaxed the states that are stable or nearly so in a larger supercell, of 96 atoms whose images lie 15.1 Å apart, and corrected them likewise. That changed their energies by +0.02 eV at +1 and +0.01 eV at 0. DD-RSH-CAM wasn't run in that cell, and its energies at those charges are given the same changes. Any other charge takes the change of the nearest one that was repeated without a trapped carrier. Where its own electron is spread and not trapped, that state takes the change of the one without it.", "As the Fermi level rises through the gap, the defect's charge goes from +1 to 0. (+1/0) lies 2.34 eV above the valence-band top and 0.51 eV below the conduction-band bottom. No negative state was found to be stable in the gap (but no starting structure put a second electron into the first one's distortion).", "Counting from the valence-band top, the study from r²SCAN+rVV10's energies, in HSE06's gap of 2.4 eV, has (+1/0) at 1.89 eV. That puts (+1/0) 0.49 eV below HSE06's conduction-band bottom. That study's energy at a charge of 0 isn't plain r²SCAN's, whose self-interaction tends to spread a carrier. The trapped electron's energy is taken from its orbital, as calculated in the same structure without that carrier. Not all of that study's levels are settled.", "At a charge of +1, it has 4 Se at 2.60 to 2.62 Å. At a charge of 0, with one unpaired electron and 64% of the atoms' spin on one Ge and two Se, it has 4 Se at 2.56 to 2.69 Å.", "At a charge of +3 it can rearrange, but the best such structure that was found misses being stable by 0.73 eV where it comes nearest: it has 4 Se at 2.47 to 2.61 Å, and one Se atom has moved 0.9 Å towards it.", "The defect's own relaxation in DD-RSH-CAM gained 0.03 eV at +3, 0.01 eV at +1 and 0.02 eV at 0. With self-interaction taken out, the study in r²SCAN traps an electron 0.49 eV from the conduction-band bottom, at a charge of 0. Methods can differ by half an eV or more on such a carrier, even on one structure.", "At a charge of 0 the defect can capture a hole from the valence-band top, which frees 2.34 eV. The atoms then move, by 6.9 amu^½ Å in mass-weighted distance, and give 0.84 eV to phonons, so the emission peaks at 1.49 eV. Of that relaxation, 0.07 eV is the correction for the cell's size, mostly for the ions' polarisation beyond it. The motion and its forces are only those within the cell. By the forces that set off that motion, the phonons' mean energy is 18 meV, and so the Huang–Rhys factor is 47. That makes the band 0.29 eV wide at half its height in the cold, and 0.50 eV at 300 K. The two states' parabolas cross 0.66 eV up, which is the classical barrier to capture without light. Any error in DD-RSH-CAM's gap passes into these energies. Stiff modes rule the phonons' mean energy, so the Huang–Rhys factor is a lower bound. This isn't the light of a transition within Au's own d or f shells, which wasn't calculated. This hybrid's light, as it's calculated here, wasn't checked against measurement.", "Where Au has a partly filled d or f shell, its levels are less sure, since its starting structures and spins come from semilocal functionals, and a hybrid too can misplace such a shell. No run was made at a negative charge, since the search stops where PBEsol shows no level of the defect's own for more electrons, so such a state isn't ruled out."]}, "run_times": ["HSE06 single point, with a search for lower states, in our DFT code, 2 runs (48 to 49 atoms): 128 to 215 s each on 8 vCPUs (AMD EPYC).", "HSE06 relaxation, with a search for lower states, in our DFT code, 4 runs (48 to 49 atoms): 295 to 1,634 s each on 8 vCPUs (AMD EPYC, Intel Xeon).", "HSE06 band edges of the host in our DFT code, 2 runs (6 atoms): 14 to 20 s each on 16 vCPUs (AMD EPYC).", "HSE06 relaxation of the host's own cell in our DFT code (6 atoms): 11 s on 8 vCPUs (AMD EPYC).", "DD-RSH-CAM single point, with a search for lower states, in our DFT code, 2 runs (48 to 49 atoms): 158 to 403 s each on 8 vCPUs (AMD EPYC).", "DD-RSH-CAM relaxation, with a search for lower states, in our DFT code, 4 runs (48 to 49 atoms): 378 to 1,527 s each on 8 vCPUs (AMD EPYC, Intel Xeon).", "DD-RSH-CAM band edges of the host in our DFT code, 2 runs (6 atoms): 26 to 28 s each on 16 vCPUs (AMD EPYC).", "DD-RSH-CAM relaxation of the host's own cell in our DFT code (6 atoms): 17 s on 8 vCPUs (AMD EPYC).", "HSE06 single point of a reference in our DFT code (1 atoms): 9 s on 8 vCPUs (AMD EPYC).", "r²SCAN+rVV10 single point, with a search for lower states, in our DFT code, 3 runs (48 to 49 atoms): 47 to 171 s each on 8 vCPUs (AMD EPYC, Intel Xeon).", "r²SCAN+rVV10 single point of a reference in our DFT code (1 atoms): 4 s on 8 vCPUs (AMD EPYC)."]}